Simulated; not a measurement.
{"formula": "La2CuScTe5", "space_group": "Cmc2_1", "property": "surface energy and band edges", "of": {"face": "(0 1 0)", "termination": "Te, with ScTe at 0.39 Å beneath it as cut"}, "method": {"name": "r²SCAN+rVV10 on a slab, with HSE06 for the band edges that are marked so", "program": "dft", "known_error": "In our tests on ten faces, ionisation energies were on average 0.4 eV off in HSE06 and 0.8 in r²SCAN, and up to 1.1 and 1.7 too low (MgO), and seven faces' affinities 0.3 and 0.4 eV off on average, and up to 0.9 and 1.2; the surface energy is untested."}, "notes": ["The cut breaks 7.2 La–Te (3.35 to 3.46 Å) and 3.6 Sc–Te (3.02 Å) bonds per nm², for the two new faces together.", "The slab is bare and stoichiometric. A learned potential (PET-OMat) chose its cut and starting positions, from which r²SCAN+rVV10 relaxed it, with its middle held. A reconstruction may have been missed.", "The values leave out spin–orbit coupling.", "The remaining notes are on the crystal's structure and ground state.", "r²SCAN+rVV10 puts Cu's and Ag's filled d levels too high, so such a compound's gap is typically 0.6 to 1.1 eV too narrow, and can close."], "caution": "The crystal's structure or ground state is in some doubt; see the notes after the results.", "values": {"surface_energy_J_per_m2": 0.47, "ionisation_energy_eV": 4.78, "electron_affinity_eV": 4.48, "ionisation_energy_hse06_eV": 4.98, "electron_affinity_hse06_eV": 4.31, "gap_at_face_eV": 0.3, "tensile_surface_stress_averaged_over_directions_N_per_m": 1.8, "outer_atoms_move_out_from_slab_middle_A": {"Te": 0.1}}, "structure": {"cell": {"a": 4.311, "b": 18.846, "c": 12.849}, "sites": [["La", "4a", 0, 0.1113, 0], ["La", "4a", 0, 0.1251, 0.3807], ["Cu", "4a", 0, 0.4266, 0.2355], ["Sc", "4a", 0, 0.1895, 0.678], ["Te", "4a", 0, 0.0445, 0.6333], ["Te", "4a", 0, 0.288, 0.0255], ["Te", "4a", 0, 0.3064, 0.3366], ["Te", "4a", 0, 0.3497, 0.6874], ["Te", "4a", 0, 0.5, 0.4057]], "relaxed_in": "r²SCAN+rVV10", "starting_structure": "a calculated one from the Alexandria database", "slab": {"atoms": 54, "thickness_A": 28.3, "surface_cell": {"a": 4.31, "b": 12.85, "gamma": 90.0}}}, "ground_state": {"method": "r²SCAN+rVV10", "program": "dft", "energy_above_hull_meV_per_atom": 2, "magnetic_order": "none"}, "notes_on_the_results": {"notes": ["The remaining notes are on the crystal's structure and ground state.", "The ground state's band edges weren't searched for again with spin–orbit coupling, so its gap with that may be too wide."]}, "run_times": {"this_property": ["The learned potential PET-OMat, first guess at the structure, which DFT may not use (18 atoms): 10 s on 4 vCPUs (AMD EPYC).", "The learned potential PET-OMat, screening and relaxations of candidate slabs, 4 runs (at most 128 atoms): from 49 s (1 face) to 4.3 min (14 faces) on 16 vCPUs, summing to 10 min.", "r²SCAN+rVV10 relaxation in a fixed cell, 6 runs (cell with vacuum): from 59 s (54 atoms, 12 k-points, 4 steps) to 3.6 min (54 atoms, 6 k-points, 9 steps) on 16 vCPUs, summing to 12 min.", "r²SCAN+rVV10 relaxation in a fixed cell (90 atoms, 18 k-points, cell with vacuum, 8 steps): 9.3 min on 32 vCPUs (Intel Xeon).", "r²SCAN+rVV10 single point, 25 runs: from 20 s (18 atoms, 70 k-points) to 13 min (72 atoms, 42 k-points, cell with vacuum) on 16 vCPUs, summing to 98 min.", "r²SCAN+rVV10 single point with band energies, 4 runs: from 9 s (18 atoms, 60 k-points, bands at 1 k-point) to 16 min (90 atoms, 26 k-points, bands at 14 k-points, cell with vacuum) on 16 vCPUs, summing to 25 min.", "HSE06 single point, 2 runs (18 atoms, 60 k-points): 33 to 48 s each on 32 vCPUs (AMD EPYC).", "HSE06 single point, 2 runs (36 atoms, cell with vacuum): 69 s (4 k-points) and 10 min (8 k-points) on 16 vCPUs.", "Together these used 48 vCPU-hours.", "These runs were for 6 cuts of its faces together."]}}